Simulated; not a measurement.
{"material": "amorphous Mg₀.₆P₀.₄O₁.₆ on Si", "family": "amorphous insulators on silicon, germanium and other cubic channels", "design": {"channel": "Si", "host": "Mg", "guest": "P", "share": 0.4, "nitrogen": 0}, "what": "one periodic stack of amorphous Mg₀.₆P₀.₄O₁.₆ and Si(001), with two interfaces", "formula": "Mg30O96P20Si88", "method": "A stack is periodic, with two abrupt interfaces on Si(001), and has no native oxide, interlayer, hydrogen or fixed charge. The insulator has just enough extra anions to take the electrons of the faces' cut bonds. The insulator was melted and quenched between the faces by the learned potential PET-MAD, with every mass set to 25 u, under restraints that keep the channel whole, its back bonds free of anions, the anions apart and the film unpolarised. Then r²SCAN relaxed it for up to about eight steps at one k-point, with the channel's inner planes held, and lined up the two sides by the potentials at their atoms. The insulator's edges are medians over 6 cells of the glass alone, which PET-MAD quenched and r²SCAN relaxed. They are from PBE0 with 1/ε∞ of exact exchange, in one snapshot of PET-MAD's zero-point and 300 K vibrations. The channel's edges are HSE06's at r²SCAN's lattice, with the valence edge raised as spin–orbit coupling raises r²SCAN's. The code is our DFT code, but for the channel's lattice and spin–orbit shift and the glass's ε∞, which are VASP's.", "check_against_measurements": {"summary": "This method failed its check, against internal photoemission from one group on 12 channels and photoemission from seven groups on silicon. Between channels, a change in the insulator's conduction edge over the channel's valence edge was 0.68 eV off (root mean square), where 0.5 was allowed and predicting no change gives 0.70. A change of insulator was 0.69 eV off for electrons, against 0.64, and 0.87 for holes, against 0.92. Without silica, both were about twice as far off as predicting no change. Against internal photoemission, the conduction edges of insulators other than silica lay 0.5 eV too low on silicon, on average, and 0.5 eV too high on germanium. Barriers for holes were 0.7 eV too high on average, and Al₂O₃'s and HfO₂'s on silicon 0.9 to 2.3 eV too high. Nine of the alloy channels weren't compared, SiGe among them. The channel's gap, which the barrier for electrons subtracts, is unchecked, as are the density, the permittivity and the bonds.", "properties": {}}, "caveats": ["The potential feels no long-range field, and it sets where the ions near the interface end up, and so the interface's dipole. Melting eight pairs again in r²SCAN moved their mean barriers by up to 0.7 eV, and the standard errors leave that out.", "A stack has a gap if r²SCAN gives it over 0.3 eV at its one k-point. The others are averaged in, and the mean is unsound if they are the majority.", "By our own rule, a cell is partly crystallised if its cations' strongest Bragg peak is over half a perfect crystal's. Glassy ones have 0.15 to 0.4 of it, and some lie between.", "The hybrid's gaps of these glasses can miss those of real films by about 2 eV either way. Silica's is 9.9 eV against a measured 8.9 (Afanas'ev and Stesmans, 2000)."], "against_photoemission": "This very pair wasn't compared. In the check's MgO on Si, the insulator's conduction edge over the channel's valence edge is 0.80 eV below one group's measured value, and the barrier for holes is 0.31 eV above what follows from that group's gap of the insulator. This design may miss by another amount.", "this_stack": {"electron_barrier_ev": 2.648, "hole_barrier_ev": 4.636, "r2scan_gap_at_one_k_point_ev": 1.27}, "mean_of_all_stacks": {"electron_barrier_ev": 3.05, "hole_barrier_ev": 4.231, "percent_with_a_gap": 60.0}, "partly_crystallised": false, "strongest_bragg_peak_of_the_cations": 0.18, "mean_atom_of_the_channel_faces": {"bonds_to_insulator_anions": 2.0, "bonds_to_insulator_cations": 0.0, "bonds_along_the_face": 0.0, "share_with_under_four_bonds": 0.0}, "largest_force_left_ev_angstrom": 0.063, "quench_ps": 15.0, "structure_from_learned_potential": {"lattice_angstrom": [[10.88, 0.0, 0.0], [0.0, 10.88, 0.0], [0.0, 0.0, 31.073]], "sites_fractional": [["Si", 0.9794, 0.967, 0.4376], ["Si", 0.2525, 0.2738, 0.4381], ["Si", 0.9746, 0.4856, 0.4407], ["Si", 0.2643, 0.7667, 0.4355], ["Si", 0.4598, 0.9836, 0.4317], ["Si", 0.7641, 0.2741, 0.4439], ["Si", 0.4609, 0.4738, 0.4344], ["Si", 0.7672, 0.7713, 0.4378], ["Si", 0.1152, 0.3815, 0.3948], ["Si", 0.3571, 0.1298, 0.392], ["Si", 0.1201, 0.8692, 0.3923], ["Si", 0.3673, 0.6234, 0.3919], ["Si", 0.6191, 0.3698, 0.3967], ["Si", 0.8702, 0.1245, 0.3998], ["Si", 0.6223, 0.8802, 0.3959], ["Si", 0.8714, 0.6257, 0.3951], ["Si", 0.997, 0.2457, 0.3523], ["Si", 0.2416, 0.9983, 0.3489], ["Si", 0.9962, 0.7448, 0.3496], ["Si", 0.2443, 0.4977, 0.3494], ["Si", 0.4973, 0.2475, 0.3507], ["Si", 0.7496, 0.0028, 0.3519], ["Si", 0.5018, 0.7485, 0.351], ["Si", 0.7444, 0.4989, 0.3517], ["Si", 0.125, 0.125, 0.3064], ["Si", 0.375, 0.375, 0.3064], ["Si", 0.125, 0.625, 0.3064], ["Si", 0.375, 0.875, 0.3064], ["Si", 0.625, 0.125, 0.3064], ["Si", 0.875, 0.375, 0.3064], ["Si", 0.625, 0.625, 0.3064], ["Si", 0.875, 0.875, 0.3064], ["Si", 0.0, 0.0, 0.2626], ["Si", 0.25, 0.25, 0.2626], ["Si", 0.0, 0.5, 0.2626], ["Si", 0.25, 0.75, 0.2626], ["Si", 0.5, 0.0, 0.2626], ["Si", 0.75, 0.25, 0.2626], ["Si", 0.5, 0.5, 0.2626], ["Si", 0.75, 0.75, 0.2626], ["Si", 0.125, 0.375, 0.2188], ["Si", 0.375, 0.125, 0.2188], ["Si", 0.125, 0.875, 0.2188], ["Si", 0.375, 0.625, 0.2188], ["Si", 0.625, 0.375, 0.2188], ["Si", 0.875, 0.125, 0.2188], ["Si", 0.625, 0.875, 0.2188], ["Si", 0.875, 0.625, 0.2188], ["Si", 0.0, 0.25, 0.1751], ["Si", 0.25, 0.0, 0.1751], ["Si", 0.0, 0.75, 0.1751], ["Si", 0.25, 0.5, 0.1751], ["Si", 0.5, 0.25, 0.1751], ["Si", 0.75, 0.0, 0.1751], ["Si", 0.5, 0.75, 0.1751], ["Si", 0.75, 0.5, 0.1751], ["Si", 0.125, 0.125, 0.1313], ["Si", 0.375, 0.375, 0.1313], ["Si", 0.125, 0.625, 0.1313], ["Si", 0.375, 0.875, 0.1313], ["Si", 0.625, 0.125, 0.1313], ["Si", 0.875, 0.375, 0.1313], ["Si", 0.625, 0.625, 0.1313], ["Si", 0.875, 0.875, 0.1313], ["Si", 0.0012, 0.995, 0.0881], ["Si", 0.2599, 0.2492, 0.0873], ["Si", 0.0001, 0.5042, 0.0892], ["Si", 0.2466, 0.7567, 0.0859], ["Si", 0.5002, 0.0004, 0.0838], ["Si", 0.748, 0.2512, 0.0888], ["Si", 0.5032, 0.5017, 0.0846], ["Si", 0.7502, 0.7497, 0.0836], ["Si", 0.1365, 0.3858, 0.0491], ["Si", 0.3852, 0.1369, 0.0376], ["Si", 0.1202, 0.8813, 0.0389], ["Si", 0.3787, 0.6376, 0.0427], ["Si", 0.6408, 0.379, 0.0411], ["Si", 0.8749, 0.1232, 0.0482], ["Si", 0.6255, 0.8761, 0.037], ["Si", 0.8874, 0.6261, 0.0411], ["Si", 0.0045, 0.2585, 0.0133], ["Si", 0.2069, 0.0562, 0.0024], ["Si", 0.0245, 0.725, 0.9916], ["Si", 0.2375, 0.5242, 0.0022], ["Si", 0.5503, 0.2379, 0.9935], ["Si", 0.747, 0.0215, 0.9984], ["Si", 0.4902, 0.7563, 0.9913], ["Si", 0.8064, 0.465, 0.9992], ["Mg", 0.9989, 0.2662, 0.8849], ["O", 0.12, 0.4808, 0.6937], ["O", 0.7798, 0.743, 0.8474], ["O", 0.1617, 0.0993, 0.5499], ["P", 0.6709, 0.1904, 0.626], ["Mg", 0.6674, 0.6033, 0.5918], ["O", 0.8116, 0.9668, 0.954], ["O", 0.2675, 0.6636, 0.7095], ["Mg", 0.2335, 0.8747, 0.656], ["O", 0.4492, 0.0506, 0.9208], ["Mg", 0.6034, 0.404, 0.8232], ["O", 0.4564, 0.6923, 0.8738], ["Mg", 0.4596, 0.1733, 0.8117], ["O", 0.2857, 0.1007, 0.7872], ["O", 0.0331, 0.0435, 0.6164], ["O", 0.0586, 0.9214, 0.7748], ["O", 0.7495, 0.9224, 0.7943], ["O", 0.294, 0.4642, 0.9566], ["O", 0.8099, 0.9767, 0.5869], ["O", 0.7177, 0.2423, 0.4918], ["Mg", 0.1256, 0.6283, 0.5196], ["P", 0.7903, 0.4741, 0.9029], ["Mg", 0.2642, 0.1027, 0.724], ["Mg", 0.7862, 0.8656, 0.723], ["O", 0.1416, 0.2504, 0.6128], ["O", 0.3897, 0.2969, 0.6193], ["O", 0.1067, 0.1648, 0.9913], ["O", 0.5151, 0.5485, 0.4781], ["O", 0.1223, 0.74, 0.635], ["O", 0.4519, 0.4526, 0.6731], ["O", 0.8214, 0.3368, 0.904], ["O", 0.6583, 0.1336, 0.9795], ["O", 0.5613, 0.1959, 0.7158], ["O", 0.3754, 0.412, 0.8852], ["O", 0.0674, 0.6394, 0.7505], ["P", 0.7556, 0.8591, 0.6067], ["O", 0.24, 0.0167, 0.9525], ["O", 0.7713, 0.7176, 0.7652], ["Mg", 0.4393, 0.2309, 0.899], ["O", 0.7628, 0.5134, 0.9513], ["P", 0.085, 0.1317, 0.5083], ["O", 0.1007, 0.7706, 0.8489], ["O", 0.4871, 0.5564, 0.8104], ["O", 0.4217, 0.0169, 0.7094], ["O", 0.9178, 0.2702, 0.829], ["O", 0.2609, 0.0482, 0.6188], ["Mg", 0.1055, 0.942, 0.8665], ["O", 0.4006, 0.854, 0.9615], ["O", 0.5028, 0.1904, 0.5413], ["O", 0.534, 0.4638, 0.5937], ["O", 0.4741, 0.066, 0.4761], ["P", 0.8591, 0.3261, 0.7901], ["O", 0.5503, 0.6887, 0.542], ["O", 0.5371, 0.2954, 0.9455], ["O", 0.9267, 0.9787, 0.7113], ["O", 0.2114, 0.7155, 0.4784], ["O", 0.9366, 0.9227, 0.8867], ["P", 0.5434, 0.06, 0.73], ["O", 0.4628, 0.3344, 0.7859], ["O", 0.8728, 0.8698, 0.4563], ["O", 0.3296, 0.1787, 0.8565], ["O", 0.1545, 0.3454, 0.9059], ["Mg", 0.3322, 0.4326, 0.8121], ["O", 0.9107, 0.3565, 0.9884], ["O", 0.9609, 0.1784, 0.5203], ["O", 0.8107, 0.7376, 0.5894], ["P", 0.8676, 0.0217, 0.9108], ["O", 0.173, 0.2168, 0.482], ["P", 0.4899, 0.3875, 0.6312], ["Mg", 0.9419, 0.7281, 0.8834], ["Mg", 0.5189, 0.5563, 0.9116], ["O", 0.8577, 0.6404, 0.6877], ["O", 0.6515, 0.0108, 0.5218], ["Mg", 0.4018, 0.6387, 0.6669], ["O", 0.2681, 0.2733, 0.7065], ["O", 0.9732, 0.7515, 0.9458], ["O", 0.0687, 0.0132, 0.4804], ["Mg", 0.6848, 0.2189, 0.9088], ["P", 0.1882, 0.6494, 0.6036], ["O", 0.7364, 0.4566, 0.7054], ["P", 0.1436, 0.1155, 0.6032], ["P", 0.2499, 0.4454, 0.908], ["O", 0.3718, 0.8697, 0.4451], ["O", 0.3982, 0.808, 0.6414], ["O", 0.7736, 0.1676, 0.6585], ["O", 0.023, 0.5314, 0.4853], ["P", 0.2225, 0.1708, 0.8245], ["O", 0.6941, 0.6968, 0.4783], ["O", 0.2394, 0.4876, 0.7607], ["O", 0.8936, 0.5479, 0.8848], ["P", 0.7507, 0.5573, 0.6711], ["Mg", 0.2629, 0.7273, 0.8718], ["Mg", 0.2233, 0.3697, 0.6537], ["O", 0.9521, 0.382, 0.7573], ["O", 0.289, 0.8978, 0.8908], ["P", 0.7272, 0.788, 0.8064], ["Mg", 0.5336, 0.9201, 0.6573], ["Mg", 0.4091, 0.1289, 0.5938], ["O", 0.6375, 0.9712, 0.7092], ["O", 0.3406, 0.7374, 0.8084], ["Mg", 0.631, 0.3335, 0.5375], ["O", 0.9496, 0.1285, 0.9221], ["O", 0.2111, 0.5655, 0.8882], ["Mg", 0.7944, 0.1092, 0.5376], ["Mg", 0.9428, 0.6471, 0.6255], ["O", 0.5697, 0.0935, 0.6258], ["O", 0.4353, 0.9791, 0.5514], ["O", 0.1377, 0.6253, 0.9868], ["O", 0.6304, 0.6272, 0.6606], ["P", 0.4656, 0.6892, 0.8243], ["O", 0.6875, 0.5132, 0.5291], ["O", 0.1583, 0.9617, 0.7036], ["O", 0.6151, 0.849, 0.6043], ["O", 0.7703, 0.4357, 0.7974], ["O", 0.7814, 0.2203, 0.7688], ["Mg", 0.8772, 0.5616, 0.7506], ["O", 0.0761, 0.5878, 0.5809], ["O", 0.5429, 0.653, 0.9612], ["O", 0.5527, 0.0555, 0.7789], ["O", 0.5901, 0.2267, 0.8534], ["O", 0.1906, 0.3017, 0.8092], ["O", 0.7993, 0.5118, 0.6267], ["O", 0.1137, 0.1102, 0.8465], ["O", 0.72, 0.2261, 0.5819], ["Mg", 0.426, 0.3339, 0.7259], ["Mg", 0.1421, 0.7679, 0.7889], ["O", 0.6112, 0.3123, 0.6455], ["P", 0.3531, 0.9555, 0.9298], ["O", 0.7572, 0.0662, 0.8834], ["Mg", 0.434, 0.8044, 0.5755], ["Mg", 0.1263, 0.3223, 0.747], ["Mg", 0.8891, 0.0254, 0.6503], ["O", 0.6619, 0.4883, 0.8811], ["P", 0.5225, 0.058, 0.5232], ["P", 0.0505, 0.0, 0.7347], ["P", 0.6119, 0.6134, 0.507], ["Mg", 0.726, 0.2756, 0.7115], ["O", 0.2702, 0.5544, 0.6265], ["O", 0.869, 0.3801, 0.4464], ["O", 0.3618, 0.3708, 0.4542], ["O", 0.2624, 0.7159, 0.5685], ["O", 0.7921, 0.8705, 0.6548], ["O", 0.5754, 0.7732, 0.8072], ["Mg", 0.7136, 0.0933, 0.8191], ["O", 0.0719, 0.1376, 0.7412], ["P", 0.1746, 0.5704, 0.7272]]}, "structure_after_r2scan": {"lattice_angstrom": [[10.88, 0.0, 0.0], [0.0, 10.88, 0.0], [0.0, 0.0, 31.073]], "sites_fractional": [["Si", 0.9817, 0.9642, 0.4371], ["Si", 0.2566, 0.2722, 0.4368], ["Si", 0.9777, 0.483, 0.4395], ["Si", 0.2673, 0.7661, 0.4361], ["Si", 0.4628, 0.981, 0.4316], ["Si", 0.7696, 0.2711, 0.4429], ["Si", 0.4642, 0.4716, 0.4345], ["Si", 0.7699, 0.7699, 0.4372], ["Si", 0.1182, 0.3801, 0.3941], ["Si", 0.3605, 0.1272, 0.3919], ["Si", 0.1229, 0.8669, 0.3924], ["Si", 0.3697, 0.6222, 0.3926], ["Si", 0.6216, 0.3675, 0.397], ["Si", 0.874, 0.1226, 0.3994], ["Si", 0.6247, 0.8793, 0.3959], ["Si", 0.8731, 0.6244, 0.3948], ["Si", 0.9987, 0.2456, 0.3517], ["Si", 0.2419, 0.9978, 0.3488], ["Si", 0.9968, 0.745, 0.3493], ["Si", 0.2462, 0.4984, 0.3492], ["Si", 0.4979, 0.2478, 0.3505], ["Si", 0.751, 0.0022, 0.3515], ["Si", 0.5022, 0.7482, 0.351], ["Si", 0.7446, 0.4984, 0.3516], ["Si", 0.125, 0.125, 0.3064], ["Si", 0.375, 0.375, 0.3064], ["Si", 0.125, 0.625, 0.3064], ["Si", 0.375, 0.875, 0.3064], ["Si", 0.625, 0.125, 0.3064], ["Si", 0.875, 0.375, 0.3064], ["Si", 0.625, 0.625, 0.3064], ["Si", 0.875, 0.875, 0.3064], ["Si", 0.0, 0.0, 0.2626], ["Si", 0.25, 0.25, 0.2626], ["Si", 0.0, 0.5, 0.2626], ["Si", 0.25, 0.75, 0.2626], ["Si", 0.5, 0.0, 0.2626], ["Si", 0.75, 0.25, 0.2626], ["Si", 0.5, 0.5, 0.2626], ["Si", 0.75, 0.75, 0.2626], ["Si", 0.125, 0.375, 0.2188], ["Si", 0.375, 0.125, 0.2188], ["Si", 0.125, 0.875, 0.2188], ["Si", 0.375, 0.625, 0.2188], ["Si", 0.625, 0.375, 0.2188], ["Si", 0.875, 0.125, 0.2188], ["Si", 0.625, 0.875, 0.2188], ["Si", 0.875, 0.625, 0.2188], ["Si", 0.0, 0.25, 0.1751], ["Si", 0.25, 0.0, 0.1751], ["Si", 0.0, 0.75, 0.1751], ["Si", 0.25, 0.5, 0.1751], ["Si", 0.5, 0.25, 0.1751], ["Si", 0.75, 0.0, 0.1751], ["Si", 0.5, 0.75, 0.1751], ["Si", 0.75, 0.5, 0.1751], ["Si", 0.125, 0.125, 0.1313], ["Si", 0.375, 0.375, 0.1313], ["Si", 0.125, 0.625, 0.1313], ["Si", 0.375, 0.875, 0.1313], ["Si", 0.625, 0.125, 0.1313], ["Si", 0.875, 0.375, 0.1313], ["Si", 0.625, 0.625, 0.1313], ["Si", 0.875, 0.875, 0.1313], ["Si", 0.0013, 0.9937, 0.0885], ["Si", 0.2599, 0.2483, 0.088], ["Si", 0.9999, 0.504, 0.0898], ["Si", 0.2466, 0.7554, 0.0865], ["Si", 0.5005, 0.9986, 0.0841], ["Si", 0.7478, 0.2501, 0.0895], ["Si", 0.5034, 0.5006, 0.0856], ["Si", 0.7502, 0.7485, 0.0842], ["Si", 0.1351, 0.3834, 0.0505], ["Si", 0.3826, 0.1331, 0.0383], ["Si", 0.1187, 0.8776, 0.0395], ["Si", 0.3774, 0.6331, 0.0441], ["Si", 0.6371, 0.3755, 0.0419], ["Si", 0.8729, 0.1208, 0.0494], ["Si", 0.6251, 0.8725, 0.0373], ["Si", 0.8848, 0.6239, 0.0417], ["Si", 0.0029, 0.2558, 0.0153], ["Si", 0.2043, 0.0522, 0.004], ["Si", 0.0241, 0.7211, 0.9935], ["Si", 0.2359, 0.5204, 0.0042], ["Si", 0.5449, 0.2339, 0.9951], ["Si", 0.7454, 0.0203, 0.9999], ["Si", 0.4878, 0.7512, 0.9934], ["Si", 0.8037, 0.4596, 0.0017], ["Mg", 0.9885, 0.2775, 0.892], ["O", 0.127, 0.4682, 0.6946], ["O", 0.7858, 0.7207, 0.8475], ["O", 0.1713, 0.0945, 0.5479], ["P", 0.6866, 0.1885, 0.6262], ["Mg", 0.6825, 0.5949, 0.5903], ["O", 0.8153, 0.9681, 0.9562], ["O", 0.2737, 0.6497, 0.7111], ["Mg", 0.2441, 0.8749, 0.6506], ["O", 0.4467, 0.045, 0.9235], ["Mg", 0.6073, 0.3948, 0.8243], ["O", 0.4573, 0.6806, 0.8752], ["Mg", 0.4643, 0.1617, 0.8118], ["O", 0.2983, 0.0888, 0.7849], ["O", 0.0474, 0.0403, 0.6151], ["O", 0.0711, 0.907, 0.7699], ["O", 0.7515, 0.9147, 0.8032], ["O", 0.2947, 0.4574, 0.9592], ["O", 0.8226, 0.9715, 0.5833], ["O", 0.7263, 0.236, 0.4911], ["Mg", 0.1323, 0.6204, 0.5181], ["P", 0.7843, 0.4662, 0.9063], ["Mg", 0.2793, 0.0943, 0.7219], ["Mg", 0.8059, 0.8364, 0.7155], ["O", 0.1571, 0.2468, 0.6107], ["O", 0.4059, 0.2917, 0.6201], ["O", 0.1046, 0.1612, 0.9933], ["O", 0.5177, 0.5461, 0.4786], ["O", 0.1338, 0.7351, 0.6332], ["O", 0.4661, 0.4492, 0.6732], ["O", 0.8117, 0.3275, 0.9082], ["O", 0.6548, 0.1312, 0.9808], ["O", 0.5871, 0.1877, 0.7162], ["O", 0.3683, 0.4054, 0.8864], ["O", 0.071, 0.6289, 0.751], ["P", 0.7658, 0.8549, 0.6027], ["O", 0.236, 0.0117, 0.9538], ["O", 0.7771, 0.7162, 0.7657], ["Mg", 0.4309, 0.2235, 0.8998], ["O", 0.7538, 0.5065, 0.9541], ["P", 0.0916, 0.129, 0.5069], ["O", 0.1024, 0.7633, 0.8503], ["O", 0.4875, 0.5439, 0.8119], ["O", 0.4415, 0.0145, 0.7077], ["O", 0.9328, 0.2802, 0.8331], ["O", 0.2741, 0.0445, 0.6164], ["Mg", 0.1069, 0.9323, 0.8709], ["O", 0.3966, 0.8513, 0.9657], ["O", 0.5149, 0.1858, 0.5411], ["O", 0.5487, 0.4585, 0.5937], ["O", 0.4794, 0.0637, 0.4759], ["P", 0.869, 0.322, 0.7933], ["O", 0.5607, 0.6811, 0.5427], ["O", 0.5283, 0.2903, 0.9468], ["O", 0.9408, 0.9634, 0.7072], ["O", 0.2141, 0.7197, 0.4799], ["O", 0.9344, 0.915, 0.8884], ["P", 0.5635, 0.0519, 0.7298], ["O", 0.4703, 0.3234, 0.7856], ["O", 0.8758, 0.8671, 0.4564], ["O", 0.3299, 0.1641, 0.8558], ["O", 0.1506, 0.342, 0.9094], ["Mg", 0.3358, 0.4172, 0.8117], ["O", 0.9094, 0.3536, 0.9898], ["O", 0.97, 0.178, 0.5205], ["O", 0.8199, 0.7326, 0.5856], ["P", 0.8713, 0.0182, 0.9122], ["O", 0.1785, 0.2146, 0.4808], ["P", 0.5053, 0.3835, 0.6316], ["Mg", 0.9423, 0.718, 0.8854], ["Mg", 0.5147, 0.5455, 0.9143], ["O", 0.8659, 0.6479, 0.6889], ["O", 0.6604, 0.0054, 0.5198], ["Mg", 0.4041, 0.6328, 0.6675], ["O", 0.2825, 0.2661, 0.7059], ["O", 0.9737, 0.7474, 0.9472], ["O", 0.0716, 0.0096, 0.48], ["Mg", 0.6756, 0.2091, 0.9117], ["P", 0.2006, 0.6428, 0.6025], ["O", 0.757, 0.4551, 0.7053], ["P", 0.1567, 0.1121, 0.6006], ["P", 0.2463, 0.4415, 0.9109], ["O", 0.3751, 0.8686, 0.4465], ["O", 0.4098, 0.8024, 0.6413], ["O", 0.7911, 0.1654, 0.6582], ["O", 0.029, 0.5261, 0.4843], ["P", 0.2269, 0.153, 0.8221], ["O", 0.6988, 0.6947, 0.4781], ["O", 0.2389, 0.477, 0.7631], ["O", 0.8934, 0.535, 0.8899], ["P", 0.7662, 0.5573, 0.671], ["Mg", 0.2652, 0.7194, 0.8731], ["Mg", 0.2361, 0.3626, 0.6533], ["O", 0.9572, 0.3712, 0.7576], ["O", 0.2899, 0.8879, 0.8939], ["P", 0.7321, 0.7786, 0.8085], ["Mg", 0.5477, 0.914, 0.6572], ["Mg", 0.425, 0.1251, 0.5938], ["O", 0.6557, 0.9585, 0.7102], ["O", 0.3443, 0.7278, 0.8097], ["Mg", 0.6409, 0.3282, 0.5364], ["O", 0.9592, 0.1217, 0.922], ["O", 0.2069, 0.564, 0.8936], ["Mg", 0.8031, 0.1064, 0.5352], ["Mg", 0.9556, 0.6477, 0.6224], ["O", 0.5862, 0.0906, 0.6263], ["O", 0.4474, 0.9751, 0.5514], ["O", 0.1373, 0.6214, 0.9883], ["O", 0.6453, 0.6227, 0.6596], ["P", 0.4682, 0.6771, 0.8258], ["O", 0.696, 0.5074, 0.5273], ["O", 0.1744, 0.9553, 0.7001], ["O", 0.6253, 0.8467, 0.6023], ["O", 0.7769, 0.4303, 0.7986], ["O", 0.7925, 0.2119, 0.7743], ["Mg", 0.8825, 0.555, 0.7518], ["O", 0.0885, 0.5825, 0.5795], ["O", 0.5387, 0.6492, 0.9623], ["O", 0.5646, 0.049, 0.7788], ["O", 0.5875, 0.2184, 0.8554], ["O", 0.1954, 0.2846, 0.8075], ["O", 0.8202, 0.5137, 0.6272], ["O", 0.1193, 0.0847, 0.8406], ["O", 0.7331, 0.2243, 0.5818], ["Mg", 0.4432, 0.3215, 0.725], ["Mg", 0.146, 0.7577, 0.7903], ["O", 0.6268, 0.31, 0.6463], ["P", 0.3509, 0.9496, 0.9326], ["O", 0.7604, 0.0652, 0.8859], ["Mg", 0.4482, 0.7995, 0.5747], ["Mg", 0.1342, 0.3106, 0.7461], ["Mg", 0.9012, 0.0199, 0.6475], ["O", 0.659, 0.4815, 0.8829], ["P", 0.532, 0.0537, 0.5223], ["P", 0.0636, 0.988, 0.7307], ["P", 0.6187, 0.6084, 0.5062], ["Mg", 0.7514, 0.2699, 0.714], ["O", 0.2782, 0.5469, 0.6267], ["O", 0.8715, 0.379, 0.447], ["O", 0.3633, 0.3703, 0.4545], ["O", 0.2784, 0.7082, 0.5686], ["O", 0.8044, 0.8651, 0.6506], ["O", 0.5798, 0.7581, 0.8089], ["Mg", 0.7169, 0.0849, 0.8218], ["O", 0.0808, 0.1262, 0.7379], ["P", 0.1788, 0.5586, 0.7285]]}, "definitions": "The barrier for holes is the channel's valence edge less the insulator's, and that for electrons is the insulator's conduction edge less the channel's. By our own rule, the glass's valence edge passes over one filled level for every 20 anions, which in oxides usually puts it 0.2 to 0.7 eV under the highest, and with nitrogen can put it further. Its conduction edge passes over up to as many empty levels that are spread over fewer than ten atoms.", "run_times": ["r²SCAN and HSE06 on the channel's crystal in our DFT code (8 atoms): 26 s on 16 vCPUs (Intel Xeon).", "melt, quench and vibrations of the glass with PET-MAD, 6 runs (117 atoms): 2,552 to 2,746 s each on 4 vCPUs (AMD EPYC).", "r²SCAN relaxation of the glass in our DFT code, 6 runs (117 atoms): 123 to 1,277 s each on 16 vCPUs (AMD EPYC, Intel Xeon).", "levels of the glass in our DFT code, once with HSE06 and twice with dielectric-dependent PBE0, 6 runs (117 atoms): 252 to 378 s each on 16 vCPUs (AMD EPYC, Intel Xeon).", "melt and quench of the insulator on the channel with PET-MAD, 10 runs (234 atoms): 1,162 to 1,395 s each on 16 vCPUs (AMD EPYC, Intel Xeon).", "r²SCAN relaxation of the stack in our DFT code, 10 runs (234 atoms): 150 to 381 s each on 16 vCPUs (Intel Xeon)."]}